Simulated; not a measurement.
{"formula": "GdH3", "space_group": "P-3c1", "property": "refractive index and optical absorption", "method": {"name": "r²SCAN by independent particles, moved to HSE06's gap, without excitons, local fields, phonons or spin–orbit coupling", "program": "dft", "known_error": "We have no test on magnets, and in our tests on 54 other crystals with direct gaps over 1.2 eV, it missed the refractive index measured below the gap by 3% on average."}, "notes": ["In a magnet one shift for all transitions is crude, and those within an ion's own shell, which colour many such crystals, are missing. r²SCAN misplaces the f levels of Gd, so the transitions from or to them are unreliable.", "The remaining notes are on the crystal's structure and ground state.", "r²SCAN can choose the wrong magnetic order, or give one to a crystal that really has none."], "caution": "Some of these results are doubtful; see the notes after them.", "values": {"refractive_index_at_long_wavelengths": 2.59, "electronic_permittivity": 6.72, "refractive_index_at_589_nm": 3.01, "refractive_index_at_589_nm_by_polarisation": {"across c": 2.97, "along c": 3.07}, "birefringence_at_long_wavelengths": 0.082, "birefringence_at_589_nm": 0.099, "abbe_number": null, "onset_of_direct_absorption_at_1_per_μm_eV": 2.13, "onset_above_band_gap_eV": 1.64, "onset_of_direct_absorption_at_10_per_μm_eV": 2.66, "direct_absorption_at_589_nm_per_μm": 0.6, "efficiency_of_an_ideal_solar_cell_0.5_μm_thick_by_direct_absorption_percent": 3.4}, "structure": {"cell": {"a": 6.432, "c": 6.694}, "sites": [["Gd", "6f", 0.3366, 0, 0.25], ["H", "2a", 0, 0, 0.25], ["H", "4d", "1/3", "2/3", 0.1893], ["H", "12g", 0.0278, 0.3498, 0.908]], "relaxed_in": "r²SCAN", "starting_structure": "a measured one from the Crystallography Open Database"}, "measured": ["The measured optical gap is 2.55 eV, at an unstated temperature, by optical transmission, on a film, taken here to be of the form with space group P-3c1 (Lee and Lin, Journal of Applied Physics, 2000).", "A measured optical gap includes the effect of vibrations, which usually narrow it, by as much as 1 eV in the widest gaps. The exciton's binding lowers it too, and only some calculations include that. It can lie above a calculated one where the gap is indirect or forbidden, or where it is read from a Tauc plot, which depends on the kind of transition that is assumed."], "ground_state": {"method": "r²SCAN", "program": "dft", "energy_above_hull_meV_per_atom": 0, "magnetic_order": "antiferromagnetic", "kind_of_order_is_decided_in_this_method": false}, "notes_on_the_results": {"notes": ["Every transition is moved up by 0.18 eV, which makes the least direct gap 0.49 eV, as in HSE06. That is also its band gap.", "The transition across r²SCAN's least direct gap, at Γ, is forbidden or nearly so: its Kane energy 2|p|²/m is under 0.01 eV. The first transition at that point whose mean Kane energy is 1 eV or more lies 2.63 eV higher.", "Direct absorption that is under 1 per μm, but can still matter in a thick piece, begins at the least direct gap of 0.49 eV.", "Some polarisation reaches 1 per μm at 1.50 eV, but from 1.62 to 2.12 eV none does, and only at 2.18 eV do they all. By axis, it is first reached at 2.18 eV across c and 1.50 eV along c. In between, the strongest absorption falls back to 0.27 per μm, at 1.78 eV.", "Up to 7 eV, the mean ε₂, smoothed, has peaks of 4.8 at 2.8 eV and 7.4 at 4.4 eV.", "Light of 589 nm lies above the direct gap, so the index there is the real part of a complex one, which we haven't tested and which can change fast with the wavelength. The mean index rises by 0.3545 from 656 to 486 nm, for an Abbe number of 5.7, which doesn't count, since the crystal absorbs at or near those wavelengths.", "Sunlight (AM1.5G) offers 66.8 mA/cm² above the band gap of 0.49 eV, of which a film 500 nm thick on a mirror, with no reflection at its front, absorbs 18.5. With only the radiative loss of a perfect absorber with that gap, a film's efficiency would be 3.4%.", "A weaker band lies below the main absorption, and the onset at 1 per μm may be either's.", "The onsets share the error of HSE06's gap. In our tests on 27 semiconductors to which it gave under 1 eV, HSE06 missed the measured gap by 0.2 eV on average.", "The remaining notes are on the crystal's structure and ground state.", "The magnetic order is undecided, since the lowest states are too close to rank with confidence.", "In r²SCAN, a gap as narrow as this crystal's is often half the real one, or less."]}, "run_times": {"this_property": ["HSE06 single point (24 atoms, 36 k-points, spin-polarised): 30 s on 16 vCPUs (AMD EPYC).", "PBEsol+U single point, 2 runs (24 atoms, 18 k-points, spin-polarised): 10 to 11 s each on 4 vCPUs (AMD EPYC).", "PBEsol+U search for the lowest filling of the orbitals (24 atoms, 18 k-points, spin-polarised, light settings): 28 s on 4 vCPUs (AMD EPYC).", "HSE06 single point (24 atoms, 36 k-points, spin-polarised): 75 s on 16 vCPUs (AMD EPYC).", "r²SCAN single point with independent-particle optics, 2 runs (24 atoms, 180 k-points, spin-polarised): 44 s (1 k-point for the optics, 99 empty bands) and 14 min (131 empty bands) on 16 vCPUs (AMD EPYC).", "Together these used 4.4 vCPU-hours."]}}